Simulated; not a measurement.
{"formula": "Rh3IrGe4", "space_group": "Pm", "property": "optical response and colour of a metal", "method": {"name": "r²SCAN", "program": "dft", "known_error": "In our tests on 21 metals, its reflectance near 633 nm missed the measured one by 4 percentage points in the median, but by 19 to 28 in copper, TiN and AuAl₂, and in an earlier test by 38 in VN."}, "notes": ["The spectrum is that of independent particles, without local fields or spin–orbit coupling. The free electrons' damping isn't calculated, but taken as 0.1 eV. The transitions between bands are smeared by 0.1 eV, and their lifetimes, which would smooth peaks and dips, are left out.", "A reflectance is a flat surface's at normal incidence, and the colour is that of its mirror reflection in daylight. They and ε are means over polarisations. The film is free-standing and has that mean ε, and the sunlight is AM1.5G. The sphere is far smaller than the wavelength, and a value for a range is a mean over photon energy.", "The lowest plasmon is taken as the first energy at which ε₁ rises through zero with an ε₂ under 2, or under 5 if that zero is sharp. The strongest peak of energy loss can lie far higher. Over 8 eV ε₁ often grazes zero, so the plasmon can be many eV wide, and another zero could have counted. Its energy hasn't been tested against measurement."], "values": {"unscreened_plasma_energy_of_free_electrons_eV": 4.25, "least_unscreened_plasma_energy_over_polarisations_eV": 2.55, "polarisation_of_plasmon_and_onset": "in the direction in which the crystal conducts best", "lowest_plasmon_eV": 20.57, "interband_onset_eV": null, "reflectance_percent": {"450 nm": 48, "550 nm": 49, "633 nm": 47, "650 nm": 47}, "permittivity_at_633_nm": {"ε1": 13, "ε2": 18}, "interband_ε2": {"0.5 eV": 16, "0.75 eV": 10, "1 eV": 9.4, "1.25 eV": 9.9, "1.5 eV": 11, "2 eV": 18, "3 eV": 14, "5 eV": 12}, "colour_CIELAB": {"L*": 75, "a*": -2, "b*": 0, "C*": 2}, "sunlight_absorbed_by_an_opaque_piece_percent": 51, "daylight_through_a_10_nm_film_percent": 23, "width_of_hyperbolic_range_eV": 0.27, "absorption_of_a_small_sphere_in_water_um2_per_um3": {"400 to 700 nm": 11, "700 to 1350 nm": 5.3}, "mean_interband_ε2_from_800_to_2500_nm": 11}, "structure": {"cell": {"a": 5.644, "b": 3.379, "c": 6.386, "beta": 90.12}, "sites": [["Rh", "1a", 0, 0, 0], ["Rh", "1a", 0.5004, 0, 0.09], ["Rh", "1b", 0.0086, 0.5, 0.5899], ["Ir", "1b", 0.5091, 0.5, 0.5002], ["Ge", "1a", 0.3123, 0, 0.7279], ["Ge", "1a", 0.8116, 0, 0.3628], ["Ge", "1b", 0.1984, 0.5, 0.2251], ["Ge", "1b", 0.6969, 0.5, 0.8642]], "relaxed_in": "r²SCAN", "starting_structure": "a calculated one from the Open Quantum Materials Database"}, "ground_state": {"method": "r²SCAN", "program": "dft", "energy_above_hull_meV_per_atom": 0, "magnetic_order": "none"}, "notes_on_the_results": {"notes": ["The free electrons' plasma energy is 4.25 eV (6.0 along b, 3.5 nearly perpendicular to the ab plane and 2.5 at 3° from a). The plasmon is given for light polarised in the direction in which the crystal conducts best. That polarisation's ε₁ first rises through zero at 1.39 eV, but with an ε₂ of 10 that is too damped to count as a plasmon. The lowest zero that is sharp, or has little loss, is the plasmon at 20.57 eV.", "Up to 8 eV, the mean ε₂ of the transitions between bands has a local peak of 20 at 2.3 eV. For light polarised in the direction in which the crystal conducts best, the ε₂ of the transitions between bands is already over 1 at 0.3 eV, the lowest energy that is looked at, so no onset is given. A clear window, in which it stays under 1 just above the plasmon, is looked for only where the plasmon lies under 5 eV.", "At 633 nm, depending on the polarisation, the reflectance runs from 44 to 52%, a contrast of 8 points.", "Between 0.5 and 5 eV, a small sphere of it in water absorbs with its most prominent peak at 1.31 eV, where its cross-section for each volume is 6.7 μm² per μm³ and ε is −2.4 + 10i for the polarisation that absorbs most. By 5 eV that cross-section has risen further, to 34. The sphere's plasmon needs ε₁ near −3.5 and a small ε₂.", "From 0.86 eV to 1.13 eV the crystal is hyperbolic: ε₁ is negative for one polarisation and positive for another, and in both larger in size than ε₂. The loss matters least at 0.99 eV, where ε is −19 + 11i along b and 11 + 6.1i at 9° from a. Its lower end is set by the positive ε₁, and just beyond it ε is 6.6 + 6.8i at 7° from a. Its upper end is set by the negative ε₁, and just beyond it ε is −9.7 + 10i along b."]}, "run_times": {"this_property": ["r²SCAN single point with independent-particle optics (8 atoms, 480 k-points, 240-point k-mesh for the optics, 122 bands, k·p interpolation between the k-points): 2.2 min on 4 vCPUs (AMD EPYC)."]}}